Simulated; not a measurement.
{"formula": "Ca3BiP", "space_group": "P2/m", "property": "Bader charges", "method": {"name": "r²SCAN+rVV10, with Bader's analysis of the density", "program": "our DFT code", "known_error": "In our tests on over 100 crystals, our DFT code's and VASP's mean charges of an element differed by 0.01 e in the median, and by about 0.3 e at most, in perchlorates, where our DFT code's match a calculation with all the electrons."}, "notes": ["Sites are numbered by element in the order of the structure's list, and are given only where an element's atoms differ by 0.05 e or more.", "A Bader charge is not an oxidation state: in a salt it's usually smaller, and in an alloy it also counts how the atoms share the space.", "Our own script averages the atoms' charges, and gives any maximum of the density on a bond between two like atoms of a non-metal or metalloid to those atoms.", "Electrons between the atoms, as in an electride, count as an atom's unless the density has a maximum there.", "The values leave out spin–orbit coupling."], "caution": "The crystal's structure or ground state is in some doubt; see the notes after the results.", "structure": {"cell": {"a": 6.742, "b": 5.383, "c": 8.355, "beta": 92.76}, "sites": [["Ca", "1a", 0, 0, 0], ["Ca", "1d", 0.5, 0, 0], ["Ca", "2m", 0.2278, 0, 0.3823], ["Ca", "2n", 0.2407, 0.5, 0.7622], ["Bi", "2n", 0.261, 0.5, 0.1693], ["P", "2m", 0.2208, 0, 0.7117]], "relaxed_in": "r²SCAN+rVV10", "starting_structure": "a calculated one from the Alexandria database"}, "values": {"mean_charges_e": {"Ca": 1.39, "Bi": -2.03, "P": -2.14}, "charges_of_unlike_sites_e": {"Ca1": 1.34, "Ca2": 1.36, "Ca3": 1.4, "Ca4": 1.41}, "mean_basin_volumes_Å3": {"Ca": 16.0, "Bi": 59.3, "P": 44.1}}, "ground_state": {"method": "r²SCAN+rVV10", "program": "our DFT code", "energy_above_hull_meV_per_atom": 64, "magnetic_order": "none"}, "notes_on_the_results": {"notes": ["The remaining notes are on the crystal's structure and ground state.", "The crystal lies 64 meV per atom above another structure of this formula, one from OQMD in space group Pnma.", "The ground state's bands, in r²SCAN+rVV10, touch or overlap only slightly, and that functional can close a real gap."]}, "run_times": {"this_property": ["Our DFT code, r²SCAN+rVV10 single point with Bader charges (10 atoms, 288 k-points): 20 s on 16 vCPUs (Intel Xeon)."]}}